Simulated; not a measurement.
{"material": "amorphous Hf₀.₉Al₀.₁O₁.₉₅ on monolayer WSe₂", "family": "amorphous insulators on monolayer channels", "design": {"channel": "WSe2", "host": "Hf", "guest": "Al", "share": 0.1, "nitrogen": 0}, "what": "one cell of amorphous Hf₀.₉Al₀.₁O₁.₉₅", "formula": "Al4Hf31O68", "method": "Quenched from the melt with the learned potential PET-MAD, which also gave the vibrations, and relaxed with its cell in r²SCAN (our DFT code). The gap with vibrations is from one snapshot, so its difference from the gap at rest is noisy. A gap is at Γ. It passes over one filled level for every 20 anions, and up to as many empty ones that are spread over fewer than ten atoms. The optical permittivity is from r²SCAN in VASP.", "check_against_measurements": {"summary": "This method failed its check, against 20 barriers for holes by photoemission on MoS₂ and WS₂ of one or more layers. A change of insulator was 1.31 eV off (root mean square), where 0.5 was allowed and predicting no change gives 1.28. The values were 1.0 eV off, and the worst, one each of TiO₂ and ZnO, 2.5 eV. Three changes of channel on silica were 0.95 eV off, against 0.57. Six conduction edges by internal photoemission were from 0.4 eV too low to 1.4 eV too high. These figures are from before hydrogen was tethered to the anions in the melt. The channel's gap, which the barrier for electrons subtracts, is unchecked, as are the density, the permittivity and the bonds.", "properties": {}}, "caveats": ["By our own rule, a cell is partly crystallised if its cations' strongest Bragg peak is over half a perfect crystal's. Glassy ones have 0.15 to 0.4 of it, and some lie between.", "The hybrid's gaps of these glasses can miss those of real films by about 2 eV either way. Silica's is 9.9 eV against a measured 8.9 (Afanas'ev and Stesmans, 2000)."], "quench_ps": 13.8, "partly_crystallised": false, "density_g_cm3": 8.36, "optical_permittivity_zz": 3.941, "gap_ev": {"r2scan": 4.482, "hse06": 5.574, "dielectric_dependent_pbe0": 6.365, "dielectric_dependent_pbe0_with_vibrations": 5.852}, "cations": {"Al": {"anions_around": 4.5, "median_bond_angstrom": 1.798}, "Hf": {"anions_around": 6.258, "median_bond_angstrom": 2.099}}, "largest_force_left_ev_angstrom": 0.03, "structure_from_learned_potential": {"lattice_angstrom": [[11.001, 0.0, 0.0], [0.0, 11.001, 0.0], [0.0, 0.0, 11.001]], "sites_fractional": [["Al", 0.454, 0.604, 0.7594], ["Hf", 0.9409, 0.3772, 0.2765], ["O", 0.7146, 0.5942, 0.8305], ["O", 0.8869, 0.5205, 0.1633], ["O", 0.3893, 0.0822, 0.1638], ["O", 0.5846, 0.9384, 0.7802], ["O", 0.6204, 0.4276, 0.5266], ["Hf", 0.283, 0.1549, 0.57], ["O", 0.275, 0.3036, 0.8894], ["O", 0.4117, 0.32, 0.1066], ["Al", 0.7361, 0.8273, 0.0999], ["O", 0.306, 0.0605, 0.7306], ["Hf", 0.9839, 0.465, 0.5649], ["O", 0.5554, 0.7374, 0.4415], ["Hf", 0.9692, 0.1359, 0.5334], ["Hf", 0.0485, 0.7981, 0.0431], ["Hf", 0.4417, 0.111, 0.3347], ["O", 0.6879, 0.6867, 0.0297], ["O", 0.4688, 0.5427, 0.0233], ["O", 0.7098, 0.3727, 0.8619], ["Hf", 0.4059, 0.8981, 0.1345], ["O", 0.7093, 0.7373, 0.2506], ["Hf", 0.1126, 0.0067, 0.7929], ["O", 0.694, 0.9723, 0.5393], ["O", 0.9302, 0.2118, 0.1728], ["Hf", 0.9295, 0.7738, 0.6098], ["O", 0.9866, 0.1583, 0.8935], ["O", 0.8928, 0.7982, 0.1416], ["O", 0.1227, 0.5762, 0.5107], ["O", 0.9089, 0.5204, 0.393], ["O", 0.5269, 0.9417, 0.3239], ["Al", 0.6376, 0.3682, 0.3758], ["O", 0.2876, 0.2057, 0.3782], ["Hf", 0.8063, 0.5238, 0.9802], ["O", 0.5901, 0.9071, 0.1015], ["Hf", 0.6164, 0.0493, 0.9707], ["Hf", 0.4145, 0.8518, 0.4474], ["O", 0.8515, 0.595, 0.6103], ["O", 0.348, 0.3044, 0.6192], ["O", 0.4049, 0.0353, 0.5031], ["O", 0.8661, 0.7888, 0.4315], ["Hf", 0.2055, 0.5772, 0.3459], ["Hf", 0.6634, 0.7686, 0.8514], ["O", 0.0734, 0.9571, 0.1614], ["O", 0.2553, 0.8128, 0.057], ["O", 0.0319, 0.0373, 0.4016], ["Hf", 0.0549, 0.1156, 0.0637], ["O", 0.5821, 0.5112, 0.3197], ["O", 0.4374, 0.718, 0.1723], ["O", 0.5067, 0.199, 0.9246], ["O", 0.9517, 0.9577, 0.6648], ["O", 0.3487, 0.571, 0.6372], ["Hf", 0.2168, 0.7144, 0.6228], ["O", 0.273, 0.5264, 0.1757], ["Hf", 0.5797, 0.6033, 0.1615], ["Hf", 0.0612, 0.5614, 0.861], ["O", 0.7812, 0.8072, 0.714], ["O", 0.0171, 0.9153, 0.9179], ["O", 0.5415, 0.2491, 0.3462], ["Hf", 0.7114, 0.4911, 0.6807], ["O", 0.9807, 0.3041, 0.4641], ["O", 0.2639, 0.5759, 0.854], ["Hf", 0.3074, 0.6343, 0.0353], ["O", 0.2911, 0.9087, 0.3109], ["O", 0.6667, 0.4494, 0.0838], ["O", 0.1216, 0.6263, 0.0225], ["O", 0.4226, 0.9821, 0.9602], ["O", 0.9249, 0.6641, 0.9333], ["Hf", 0.1119, 0.894, 0.3356], ["Hf", 0.3944, 0.9112, 0.7861], ["Hf", 0.7574, 0.9953, 0.7048], ["O", 0.1865, 0.2267, 0.1246], ["O", 0.7491, 0.8993, 0.9496], ["O", 0.685, 0.1529, 0.0964], ["O", 0.3169, 0.6949, 0.4368], ["O", 0.775, 0.0196, 0.2934], ["O", 0.1061, 0.4386, 0.7131], ["O", 0.8317, 0.1583, 0.6488], ["O", 0.0755, 0.7147, 0.278], ["O", 0.1105, 0.1439, 0.6413], ["O", 0.119, 0.4123, 0.2949], ["Hf", 0.2883, 0.4087, 0.7517], ["Hf", 0.3372, 0.1724, 0.9989], ["Al", 0.7784, 0.1623, 0.2212], ["Hf", 0.8531, 0.259, 0.8169], ["O", 0.7348, 0.119, 0.8451], ["O", 0.1113, 0.8243, 0.5178], ["O", 0.0536, 0.6824, 0.7151], ["O", 0.3808, 0.8184, 0.624], ["O", 0.4754, 0.4504, 0.8058], ["O", 0.3482, 0.464, 0.3874], ["Hf", 0.8877, 0.6705, 0.283], ["Hf", 0.7, 0.887, 0.3838], ["O", 0.861, 0.3786, 0.6748], ["O", 0.4719, 0.736, 0.8514], ["Hf", 0.2881, 0.3428, 0.2402], ["O", 0.5725, 0.6176, 0.6491], ["Hf", 0.5398, 0.3774, 0.967], ["Hf", 0.4863, 0.5692, 0.4834], ["O", 0.1949, 0.0653, 0.9486], ["O", 0.943, 0.422, 0.9098], ["O", 0.7706, 0.3006, 0.3151], ["O", 0.2132, 0.8491, 0.7735]]}, "structure_after_r2scan": {"lattice_angstrom": [[10.897, 0.054, -0.37], [0.054, 11.085, -0.039], [-0.37, -0.039, 11.077]], "sites_fractional": [["Al", 0.4802, 0.5992, 0.76], ["Hf", 0.9438, 0.3841, 0.2726], ["O", 0.6555, 0.5789, 0.8195], ["O", 0.8843, 0.5212, 0.1546], ["O", 0.3781, 0.0739, 0.1744], ["O", 0.5912, 0.9409, 0.7845], ["O", 0.6353, 0.4287, 0.5074], ["Hf", 0.2473, 0.1455, 0.5603], ["O", 0.3267, 0.3033, 0.8929], ["O", 0.4173, 0.3211, 0.1231], ["Al", 0.7431, 0.8142, 0.0966], ["O", 0.2996, 0.0614, 0.7262], ["Hf", 0.9812, 0.4577, 0.5608], ["O", 0.574, 0.7443, 0.4267], ["Hf", 0.9445, 0.1217, 0.517], ["Hf", 0.0601, 0.8308, 0.0492], ["Hf", 0.4381, 0.1163, 0.3456], ["O", 0.6914, 0.6762, 0.024], ["O", 0.4486, 0.5439, 0.0133], ["O", 0.7089, 0.3651, 0.8507], ["Hf", 0.4209, 0.8969, 0.1398], ["O", 0.716, 0.7344, 0.242], ["Hf", 0.1219, 0.0208, 0.7989], ["O", 0.6497, 0.9545, 0.5299], ["O", 0.9518, 0.2136, 0.189], ["Hf", 0.9256, 0.7708, 0.604], ["O", 0.9922, 0.1672, 0.8943], ["O", 0.9032, 0.8003, 0.1408], ["O", 0.1228, 0.5772, 0.5187], ["O", 0.909, 0.5232, 0.3882], ["O", 0.5241, 0.9453, 0.3169], ["Al", 0.6458, 0.3631, 0.3616], ["O", 0.2921, 0.2203, 0.3694], ["Hf", 0.7907, 0.5079, 0.9675], ["O", 0.6043, 0.9012, 0.1079], ["Hf", 0.6386, 0.039, 0.9727], ["Hf", 0.4297, 0.8569, 0.4594], ["O", 0.8473, 0.5932, 0.6058], ["O", 0.2802, 0.3065, 0.6138], ["O", 0.3941, 0.0413, 0.5029], ["O", 0.8614, 0.785, 0.4253], ["Hf", 0.2049, 0.583, 0.3635], ["Hf", 0.6843, 0.7617, 0.8442], ["O", 0.0764, 0.9767, 0.1733], ["O", 0.2547, 0.8203, 0.0642], ["O", 0.1046, 0.0609, 0.4363], ["Hf", 0.0598, 0.1317, 0.0649], ["O", 0.5916, 0.5053, 0.299], ["O", 0.441, 0.7142, 0.1707], ["O", 0.5325, 0.1922, 0.9623], ["O", 0.9212, 0.9563, 0.6242], ["O", 0.3228, 0.5904, 0.6962], ["Hf", 0.2173, 0.7281, 0.6347], ["O", 0.2556, 0.5368, 0.1843], ["Hf", 0.5794, 0.5991, 0.1425], ["Hf", 0.0386, 0.5636, 0.8568], ["O", 0.7772, 0.8089, 0.7027], ["O", 0.0166, 0.925, 0.9091], ["O", 0.5604, 0.2347, 0.356], ["Hf", 0.7108, 0.4907, 0.6675], ["O", 0.9738, 0.2972, 0.4644], ["O", 0.2238, 0.5321, 0.8988], ["Hf", 0.2854, 0.6328, 0.0451], ["O", 0.2938, 0.8933, 0.3243], ["O", 0.6536, 0.4425, 0.0681], ["O", 0.0894, 0.658, 0.0138], ["O", 0.4332, 0.983, 0.9668], ["O", 0.8698, 0.6456, 0.8812], ["Hf", 0.1204, 0.9047, 0.3472], ["Hf", 0.4019, 0.9136, 0.7914], ["Hf", 0.7431, 0.9959, 0.687], ["O", 0.1903, 0.2448, 0.1137], ["O", 0.76, 0.8864, 0.9549], ["O", 0.7383, 0.1012, 0.111], ["O", 0.3375, 0.6899, 0.4505], ["O", 0.8251, 0.0474, 0.3634], ["O", 0.0892, 0.4447, 0.7176], ["O", 0.8145, 0.1585, 0.6356], ["O", 0.0829, 0.7199, 0.2901], ["O", 0.0827, 0.1364, 0.6537], ["O", 0.1209, 0.4188, 0.3078], ["Hf", 0.2782, 0.4156, 0.7569], ["Hf", 0.352, 0.1704, 0.0151], ["Al", 0.8088, 0.1549, 0.2411], ["Hf", 0.8507, 0.2555, 0.8056], ["O", 0.7452, 0.1094, 0.8411], ["O", 0.1026, 0.8251, 0.5173], ["O", 0.0551, 0.6936, 0.7195], ["O", 0.3794, 0.8327, 0.6257], ["O", 0.4703, 0.4406, 0.7875], ["O", 0.3596, 0.4684, 0.3864], ["Hf", 0.8965, 0.6703, 0.2763], ["Hf", 0.6991, 0.8823, 0.3778], ["O", 0.8575, 0.3774, 0.6674], ["O", 0.4869, 0.7419, 0.8384], ["Hf", 0.2876, 0.3528, 0.2409], ["O", 0.5533, 0.6037, 0.6211], ["Hf", 0.5173, 0.3741, 0.9536], ["Hf", 0.5034, 0.5732, 0.4482], ["O", 0.2025, 0.0722, 0.9566], ["O", 0.9396, 0.4167, 0.9151], ["O", 0.7757, 0.3036, 0.298], ["O", 0.22, 0.8542, 0.7831]]}, "run_times": ["r²SCAN and HSE06 on the channel in our DFT code, 2 runs (3 to 12 atoms): 24 to 45 s each on 16 vCPUs (AMD EPYC, Intel Xeon).", "melt, quench and vibrations of the glass with PET-MAD, 6 runs (103 atoms): 2,058 to 2,235 s each on 4 vCPUs (AMD EPYC).", "r²SCAN relaxation of the glass in our DFT code, 6 runs (103 atoms): 117 to 565 s each on 16 vCPUs (AMD EPYC, Intel Xeon).", "levels of the glass in our DFT code, once with HSE06 and twice with dielectric-dependent PBE0, 6 runs (103 atoms): 446 to 1,844 s each on 16 vCPUs (AMD EPYC, Intel Xeon).", "melt and quench of the film with PET-MAD, 16 runs (130 atoms): 1,021 to 3,167 s each on 4 vCPUs (AMD EPYC, Intel Xeon).", "relaxation of the sheet on the film with PET-MAD and D3, 16 runs (166 atoms): 396 to 770 s each on 4 vCPUs (AMD EPYC, Intel Xeon).", "r²SCAN+rVV10 relaxation of the stack in our DFT code, 16 runs (166 atoms): 118 to 363 s each on 16 vCPUs (AMD EPYC, Intel Xeon)."]}